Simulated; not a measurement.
{"formula": "Mg3Ag4Sn2", "space_group": "C2/m", "property": "Bader charges", "method": {"name": "r²SCAN, with Bader's analysis of the density", "program": "our DFT code", "known_error": "In our tests on over 100 crystals, our DFT code's and VASP's mean charges of an element differed by 0.01 e in the median, and by about 0.3 e at most, in perchlorates, where our DFT code's match a calculation with all the electrons."}, "notes": ["Sites are numbered by element in the order of the structure's list, and are given only where an element's atoms differ by 0.05 e or more.", "A Bader charge is not an oxidation state: in a salt it's usually smaller, and in an alloy it also counts how the atoms share the space.", "Our own script averages the atoms' charges, and gives any maximum of the density on a bond between two like atoms of a non-metal or metalloid to those atoms.", "Electrons between the atoms, as in an electride, count as an atom's unless the density has a maximum there.", "The values leave out spin–orbit coupling."], "structure": {"cell": {"a": 9.324, "b": 4.564, "c": 8.926, "beta": 93.39}, "sites": [["Mg", "2a", 0, 0, 0], ["Mg", "4i", 0.3579, 0, 0.5657], ["Ag", "4i", 0.0783, 0, 0.6309], ["Ag", "4i", 0.2905, 0, 0.8889], ["Sn", "4i", 0.4035, 0, 0.1925]], "relaxed_in": "r²SCAN", "starting_structure": "a calculated one from the Alexandria database"}, "values": {"mean_charges_e": {"Mg": 1.52, "Ag": -0.9, "Sn": -0.48}, "charges_of_unlike_sites_e": {"Mg1": 1.56, "Mg2": 1.5, "Ag1": -1.2, "Ag2": -0.6}, "mean_basin_volumes_Å3": {"Mg": 7.6, "Ag": 27.3, "Sn": 28.8}}, "ground_state": {"method": "r²SCAN", "program": "our DFT code", "energy_above_hull_meV_per_atom": 105, "magnetic_order": "none"}, "run_times": {"this_property": ["Our DFT code, r²SCAN single point with Bader charges (9 atoms, 540 k-points): 32 s on 16 vCPUs (Intel Xeon)."]}}